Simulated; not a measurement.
{"pair": "N–Ar", "atomic_numbers": [7, 18], "series": ["Short-range repulsion between N and another atom", "Short-range repulsion between Ar and another atom"], "about": "The energy of two neutral atoms as they're pushed together, over that of the separate atoms in the same method. It sets how an ion scatters and slows in plasma etching, sputtering and implantation. Each value is that of the lowest electronic state found with the nuclei at rest. A real collision can be too fast to stay in that state, and can eject electrons, and in a solid the neighbours change the last few eV.", "method": "All-electron calculations in PySCF, spin-unrestricted, with scalar relativity (spin-free X2C), Gaussian nuclei, density fitting and no spin–orbit coupling. The basis is Dyall's uncontracted all-electron triple-zeta one, to which we added even-tempered diffuse functions, and d and f functions in its gaps. It has no counterpoise correction. Of the functionals, r²SCAN is the main one, and only ωB97M-V has a term for dispersion.", "search": "At each distance r²SCAN searched the spins and the numbers of filled σ, π, δ and φ orbitals, in the like double-zeta basis, with real orbitals and the symmetry C2v. It moved one electron at a time, tried the neighbouring distances' configurations and orbitals, and tried opposite spins on the two atoms. The other methods ranked up to twelve of its configurations within 2 eV of its lowest, in that basis. Its own lowest few and each of theirs were then run in the triple-zeta basis, where each method gives its lowest. They all start from r²SCAN's orbitals, so they can miss a state that it puts higher or lacks, as where Hartree–Fock would part the two spins further, or slide into another of the same symmetry. No solution's stability was tested, so one may be a saddle point, and too high. For each free atom, up to eight within 2 eV were run in every method. A d-block atom was also run from every high-spin filling of its s and d orbitals, and of their hybrids. Under about 100 eV, Hartree–Fock then made a like search of its own for the pair, and gives the lower of its two results. MP2 and CCSD(T) weren't run on that search's states.", "correlated_methods": "CCSD(T) is unrestricted MP2 in the triple-zeta basis, plus the difference between CCSD(T) and MP2 in the double-zeta one, without its highest empty orbitals. For the pair it's the lowest over the configurations that are lowest in r²SCAN, ωB97M-V or MP2. A run with an amplitude over 0.6 has broken down, and isn't counted, for the pair or for an atom. CCSD(T) also needs the same Hartree–Fock determinant in both bases. So under 100 eV it isn't given where a jump in the difference between their MP2 correlation energies suggests otherwise, as at about 0.2% of points. MP2 and CCSD(T) correlate all 25 electrons.", "formulas": "ZBL, Kr–C and Molière aren't calculations of this pair. They're the general screened Coulomb formulas that simulators of sputtering and implantation use, with the last two on Firsov's screening length, as in SDTrimSP's manual (Mutzke et al., report IPP 2019-02).", "numerical_checks": "A sample of 89 pairs was searched again, about twice as widely. Atoms with open d shells are the hardest to search, and there is one such atom in 39 of those pairs, and two in 14. Of the sample's 1845 distances, the second search was over 0.05 eV lower at 5 (at worst by 0.08 eV, for Mg–La at 2.2 Å, or 4% of its energy of 2.11 eV), and the first at 4 (at worst by 0.12 eV, for Br–Zr at 2 Å, or 7.1% of its energy of -1.67 eV). At 24 test geometries of 12 pairs, a much finer grid, exact integrals on the same density, and dropping fewer nearly dependent functions each moved r²SCAN's repulsion by at most 0.004 eV, and at most 0.7%.", "lab_check": "This sort of pair hasn't been checked against measurements, which we have only for pairs of noble gases. Pairs of noble gases missed our check against 26 curves of 14 pairs, which were fitted to the scattering of fast beams between 1954 and 1974, and mostly come from one review (Leonas, Sov. Phys. Usp. 15, 266 (1973)). At the middles of those curves, from 0.4 to 78 eV, r²SCAN's closest approach is off by a mean 5.4% (the mark was 5%, the signed mean is +3.7% and the worst 13%), CCSD(T)'s by 5.4% and the ZBL formula's by 9.7%. In its changes between pairs, of a mean 0.61 Å, r²SCAN is off by 21% (the mark was a third), with the right sign in 219 of the 222 over 0.1 Å.", "free_atoms_in_r²SCAN": {"N": {"spin": 3, "highest_filled_level_eV": -8.89}, "Ar": {"spin": 0, "highest_filled_level_eV": -10.71}}, "energies_eV": [{"distance_Å": 0.1, "r²SCAN": 9425.3, "LDA": 9415.7, "PBE0": 9424.3, "ωB97M-V": 9426.9, "Hartree–Fock": 9435.1, "MP2": 9425.7, "CCSD(T)": 9427.0, "ZBL": 9067.5, "Kr–C": 9432.0, "Molière": 9001.8}, {"distance_Å": 0.125, "r²SCAN": 6628.4, "LDA": 6618.3, "PBE0": 6627.2, "ωB97M-V": 6629.7, "Hartree–Fock": 6637.8, "MP2": 6628.8, "CCSD(T)": 6630.1, "ZBL": 6323.1, "Kr–C": 6599.8, "Molière": 6311.4}, {"distance_Å": 0.15, "r²SCAN": 4907.2, "LDA": 4896.9, "PBE0": 4906.1, "ωB97M-V": 4908.5, "Hartree–Fock": 4916.7, "MP2": 4908.3, "CCSD(T)": 4909.5, "ZBL": 4627.5, "Kr–C": 4852.0, "Molière": 4646.7}, {"distance_Å": 0.2, "r²SCAN": 2938.8, "LDA": 2929.7, "PBE0": 2938.1, "ωB97M-V": 2940.3, "Hartree–Fock": 2947.6, "MP2": 2940.7, "CCSD(T)": 2941.6, "ZBL": 2720.7, "Kr–C": 2890.8, "Molière": 2778.1}, {"distance_Å": 0.25, "r²SCAN": 1870.9, "LDA": 1863.3, "PBE0": 1870.3, "ωB97M-V": 1872.0, "Hartree–Fock": 1877.5, "MP2": 1872.0, "CCSD(T)": 1872.7, "ZBL": 1733.9, "Kr–C": 1874.7, "Molière": 1815.8}, {"distance_Å": 0.3, "r²SCAN": 1243.0, "LDA": 1236.4, "PBE0": 1242.4, "ωB97M-V": 1243.8, "Hartree–Fock": 1248.1, "MP2": 1243.5, "CCSD(T)": 1244.1, "ZBL": 1165.8, "Kr–C": 1284.8, "Molière": 1261.9}, {"distance_Å": 0.35, "r²SCAN": 860.3, "LDA": 854.5, "PBE0": 859.8, "ωB97M-V": 861.0, "Hartree–Fock": 864.8, "MP2": 860.7, "CCSD(T)": 861.2, "ZBL": 815.2, "Kr–C": 915.3, "Molière": 917.1}, {"distance_Å": 0.4, "r²SCAN": 619.8, "LDA": 614.4, "PBE0": 619.4, "ωB97M-V": 620.5, "Hartree–Fock": 624.2, "MP2": 620.3, "CCSD(T)": 620.7, "ZBL": 587.6, "Kr–C": 671.1, "Molière": 689.2}, {"distance_Å": 0.45, "r²SCAN": 463.4, "LDA": 458.4, "PBE0": 463.0, "ωB97M-V": 464.0, "Hartree–Fock": 467.8, "MP2": 464.1, "CCSD(T)": 464.4, "ZBL": 434.1, "Kr–C": 503.2, "Molière": 531.4}, {"distance_Å": 0.5, "r²SCAN": 357.1, "LDA": 352.6, "PBE0": 356.8, "ωB97M-V": 357.7, "Hartree–Fock": 361.6, "MP2": 357.9, "CCSD(T)": 358.2, "ZBL": 327.3, "Kr–C": 384.3, "Molière": 417.8}, {"distance_Å": 0.6, "r²SCAN": 219.7, "LDA": 216.3, "PBE0": 219.4, "ωB97M-V": 220.0, "Hartree–Fock": 223.6, "MP2": 220.2, "CCSD(T)": 220.5, "ZBL": 195.4, "Kr–C": 234.1, "Molière": 269.7}, {"distance_Å": 0.7, "r²SCAN": 129.6, "LDA": 126.8, "PBE0": 129.3, "ωB97M-V": 129.8, "Hartree–Fock": 132.8, "MP2": 130.0, "CCSD(T)": 130.2, "ZBL": 122.7, "Kr–C": 149.2, "Molière": 181.2}, {"distance_Å": 0.8, "r²SCAN": 75.05, "LDA": 72.65, "PBE0": 74.74, "ωB97M-V": 75.14, "Hartree–Fock": 77.92, "MP2": 75.41, "CCSD(T)": 75.61, "ZBL": 80.04, "Kr–C": 98.63, "Molière": 125.0}, {"distance_Å": 0.9, "r²SCAN": 43.68, "LDA": 41.6, "PBE0": 43.41, "ωB97M-V": 43.74, "Hartree–Fock": 46.44, "MP2": 44.05, "CCSD(T)": 44.24, "ZBL": 53.76, "Kr–C": 67.08, "Molière": 87.85}, {"distance_Å": 1.0, "r²SCAN": 25.9, "LDA": 24.05, "PBE0": 25.66, "ωB97M-V": 25.96, "Hartree–Fock": 28.65, "MP2": 26.28, "CCSD(T)": 26.46, "ZBL": 36.97, "Kr–C": 46.7, "Molière": 62.61}, {"distance_Å": 1.1, "r²SCAN": 15.86, "LDA": 14.18, "PBE0": 15.65, "ωB97M-V": 15.93, "Hartree–Fock": 18.6, "MP2": 16.25, "CCSD(T)": 16.41, "ZBL": 25.91, "Kr–C": 33.14, "Molière": 45.11}, {"distance_Å": 1.2, "r²SCAN": 10.17, "LDA": 8.647, "PBE0": 9.998, "ωB97M-V": 10.27, "Hartree–Fock": 12.88, "MP2": 10.6, "CCSD(T)": 10.72, "ZBL": 18.46, "Kr–C": 23.88, "Molière": 32.78}, {"distance_Å": 1.3, "r²SCAN": 6.938, "LDA": 5.552, "PBE0": 6.798, "ωB97M-V": 7.05, "Hartree–Fock": 9.598, "MP2": 7.385, "CCSD(T)": 7.471, "ZBL": 13.34, "Kr–C": 17.43, "Molière": 23.99}, {"distance_Å": 1.4, "r²SCAN": 5.086, "LDA": 3.818, "PBE0": 4.972, "ωB97M-V": 5.193, "Hartree–Fock": 7.666, "MP2": 5.542, "CCSD(T)": 5.594, "ZBL": 9.758, "Kr–C": 12.86, "Molière": 17.67}, {"distance_Å": 1.5, "r²SCAN": 4.014, "LDA": 2.851, "PBE0": 3.917, "ωB97M-V": 4.097, "Hartree–Fock": 6.478, "MP2": 4.477, "CCSD(T)": 4.486, "ZBL": 7.223, "Kr–C": 9.566, "Molière": 13.08}, {"distance_Å": 1.6, "r²SCAN": 3.393, "LDA": 2.324, "PBE0": 3.303, "ωB97M-V": 3.435, "Hartree–Fock": 5.699, "MP2": 3.864, "CCSD(T)": 3.817, "ZBL": 5.403, "Kr–C": 7.169, "Molière": 9.723}, {"distance_Å": 1.8, "r²SCAN": 2.854, "LDA": 1.958, "PBE0": 2.761, "ωB97M-V": 2.796, "Hartree–Fock": 3.966, "MP2": 3.243, "CCSD(T)": 3.161, "ZBL": 3.113, "Kr–C": 4.096, "Molière": 5.436}, {"distance_Å": 2.0, "r²SCAN": 1.52, "LDA": 1.021, "PBE0": 1.531, "ωB97M-V": 1.628, "Hartree–Fock": 2.194, "MP2": 1.735, "CCSD(T)": 1.722, "ZBL": 1.856, "Kr–C": 2.382, "Molière": 3.077}, {"distance_Å": 2.2, "r²SCAN": 0.773, "LDA": 0.418, "PBE0": 0.783, "ωB97M-V": 0.825, "Hartree–Fock": 1.17, "MP2": 0.879, "CCSD(T)": 0.874, "ZBL": 1.141, "Kr–C": 1.404, "Molière": 1.76}, {"distance_Å": 2.4, "r²SCAN": 0.375, "LDA": 0.131, "PBE0": 0.386, "ωB97M-V": 0.397, "Hartree–Fock": 0.608, "MP2": 0.424, "CCSD(T)": 0.422, "ZBL": 0.72, "Kr–C": 0.835, "Molière": 1.015}, {"distance_Å": 2.6, "r²SCAN": 0.172, "LDA": 0.008, "PBE0": 0.183, "ωB97M-V": 0.178, "Hartree–Fock": 0.311, "MP2": 0.192, "CCSD(T)": 0.191, "ZBL": 0.464, "Kr–C": 0.501, "Molière": 0.589}, {"distance_Å": 2.8, "r²SCAN": 0.072, "LDA": -0.037, "PBE0": 0.082, "ωB97M-V": 0.072, "Hartree–Fock": 0.157, "MP2": 0.079, "CCSD(T)": 0.079, "ZBL": 0.305, "Kr–C": 0.303, "Molière": 0.344}, {"distance_Å": 3.0, "r²SCAN": 0.026, "LDA": -0.046, "PBE0": 0.034, "ωB97M-V": 0.024, "Hartree–Fock": 0.078, "MP2": 0.027, "CCSD(T)": 0.026, "ZBL": 0.204, "Kr–C": 0.184, "Molière": 0.202}], "closest_approach": {"about": "The turning point of a head-on collision with that energy in the centre-of-mass frame, by interpolating each method's energies.", "values": [{"energy_eV": 1, "distance_Å": {"r²SCAN": 2.125, "LDA": 2.006, "PBE0": 2.129, "ωB97M-V": 2.145, "Hartree–Fock": 2.249, "MP2": 2.163, "CCSD(T)": 2.161, "ZBL": 2.256, "Kr–C": 2.33, "Molière": 2.405}, "formulas'_errors_in_%_of_r²SCAN's_distance": {"ZBL": 6.2, "Kr–C": 9.6, "Molière": 13.2}, "of_the_methods_but_Hartree–Fock": {"spread_in_%_of_r²SCAN's_distance": 7.4, "against_ZBL": "all stop the atoms closer together"}}, {"energy_eV": 3, "distance_Å": {"r²SCAN": 1.755, "LDA": 1.48, "PBE0": 1.715, "ωB97M-V": 1.741, "Hartree–Fock": 1.901, "MP2": 1.839, "CCSD(T)": 1.828, "ZBL": 1.814, "Kr–C": 1.914, "Molière": 2.009}, "formulas'_errors_in_%_of_r²SCAN's_distance": {"ZBL": 3.4, "Kr–C": 9.1, "Molière": 14.5}, "of_the_methods_but_Hartree–Fock": {"spread_in_%_of_r²SCAN's_distance": 20.5, "against_ZBL": "they disagree on the sign"}}, {"energy_eV": 10, "distance_Å": {"r²SCAN": 1.204, "LDA": 1.17, "PBE0": 1.2, "ωB97M-V": 1.207, "Hartree–Fock": 1.284, "MP2": 1.215, "CCSD(T)": 1.218, "ZBL": 1.392, "Kr–C": 1.485, "Molière": 1.59}, "formulas'_errors_in_%_of_r²SCAN's_distance": {"ZBL": 15.6, "Kr–C": 23.3, "Molière": 32.1}, "of_the_methods_but_Hartree–Fock": {"spread_in_%_of_r²SCAN's_distance": 4.0, "against_ZBL": "all stop the atoms closer together"}}, {"energy_eV": 30, "distance_Å": {"r²SCAN": 0.971, "LDA": 0.959, "PBE0": 0.97, "ωB97M-V": 0.972, "Hartree–Fock": 0.99, "MP2": 0.974, "CCSD(T)": 0.975, "ZBL": 1.058, "Kr–C": 1.13, "Molière": 1.228}, "formulas'_errors_in_%_of_r²SCAN's_distance": {"ZBL": 8.9, "Kr–C": 16.3, "Molière": 26.4}, "of_the_methods_but_Hartree–Fock": {"spread_in_%_of_r²SCAN's_distance": 1.6, "against_ZBL": "all stop the atoms closer together"}}, {"energy_eV": 100, "distance_Å": {"r²SCAN": 0.748, "LDA": 0.743, "PBE0": 0.747, "ωB97M-V": 0.748, "Hartree–Fock": 0.753, "MP2": 0.748, "CCSD(T)": 0.749, "ZBL": 0.747, "Kr–C": 0.797, "Molière": 0.863}, "formulas'_errors_in_%_of_r²SCAN's_distance": {"ZBL": -0.1, "Kr–C": 6.5, "Molière": 15.4}, "of_the_methods_but_Hartree–Fock": {"spread_in_%_of_r²SCAN's_distance": 0.8, "against_ZBL": "they disagree on the sign"}}, {"energy_eV": 300, "distance_Å": {"r²SCAN": 0.535, "LDA": 0.533, "PBE0": 0.535, "ωB97M-V": 0.536, "Hartree–Fock": 0.539, "MP2": 0.536, "CCSD(T)": 0.536, "ZBL": 0.516, "Kr–C": 0.549, "Molière": 0.575}, "formulas'_errors_in_%_of_r²SCAN's_distance": {"ZBL": -3.6, "Kr–C": 2.5, "Molière": 7.3}, "of_the_methods_but_Hartree–Fock": {"spread_in_%_of_r²SCAN's_distance": 0.7, "against_ZBL": "all stop the atoms farther apart"}}, {"energy_eV": 1000, "distance_Å": {"r²SCAN": 0.3289, "LDA": 0.328, "PBE0": 0.3288, "ωB97M-V": 0.329, "Hartree–Fock": 0.3295, "MP2": 0.3289, "CCSD(T)": 0.329, "ZBL": 0.3209, "Kr–C": 0.3365, "Molière": 0.3358}, "formulas'_errors_in_%_of_r²SCAN's_distance": {"ZBL": -2.4, "Kr–C": 2.3, "Molière": 2.1}, "of_the_methods_but_Hartree–Fock": {"spread_in_%_of_r²SCAN's_distance": 0.3, "against_ZBL": "all stop the atoms farther apart"}}, {"energy_eV": 3000, "distance_Å": {"r²SCAN": 0.1978, "LDA": 0.1975, "PBE0": 0.1978, "ωB97M-V": 0.1979, "Hartree–Fock": 0.1981, "MP2": 0.1979, "CCSD(T)": 0.1979, "ZBL": 0.1901, "Kr–C": 0.1961, "Molière": 0.1918}, "formulas'_errors_in_%_of_r²SCAN's_distance": {"ZBL": -3.9, "Kr–C": -0.9, "Molière": -3.0}, "of_the_methods_but_Hartree–Fock": {"spread_in_%_of_r²SCAN's_distance": 0.2, "against_ZBL": "all stop the atoms farther apart"}}]}, "momentum_transfer_cross_section": {"about": "The classical scattering integral of 1 − cos θ over the impact area, at that energy in the centre-of-mass frame, by our own quadrature. A calculated curve counts only where it's positive, so the pair's attraction is left out. The nuclear stopping is the energy that the moving atom loses to one at rest, integrated over the impact area, and so is that area times half its loss in a head-on collision. It's for the elements' mean masses, and leaves out electronic stopping.", "values": [{"energy_eV": 100, "area_Å²": {"r²SCAN": 2.06, "LDA": 2.03, "PBE0": 2.05, "ωB97M-V": 2.06, "Hartree–Fock": 2.09, "MP2": 2.06, "CCSD(T)": 2.06, "ZBL": 2.21, "Kr–C": 2.52, "Molière": 2.98}, "formulas'_errors_in_%_of_r²SCAN's_area": {"ZBL": 7.3, "Kr–C": 22.4, "Molière": 45.1}, "nuclear_stopping": {"N on Ar": {"energy_in_the_laboratory_eV": 135, "eV_Å²": {"r²SCAN": 107.0, "ZBL": 115.0}}, "Ar on N": {"energy_in_the_laboratory_eV": 385, "eV_Å²": {"r²SCAN": 304.0, "ZBL": 327.0}}}}, {"energy_eV": 300, "area_Å²": {"r²SCAN": 1.17, "LDA": 1.16, "PBE0": 1.17, "ωB97M-V": 1.18, "Hartree–Fock": 1.18, "MP2": 1.18, "CCSD(T)": 1.18, "ZBL": 1.1, "Kr–C": 1.25, "Molière": 1.43}, "formulas'_errors_in_%_of_r²SCAN's_area": {"ZBL": -6.1, "Kr–C": 6.6, "Molière": 21.6}, "nuclear_stopping": {"N on Ar": {"energy_in_the_laboratory_eV": 405, "eV_Å²": {"r²SCAN": 183.0, "ZBL": 172.0}}, "Ar on N": {"energy_in_the_laboratory_eV": 1156, "eV_Å²": {"r²SCAN": 522.0, "ZBL": 490.0}}}}, {"energy_eV": 1000, "area_Å²": {"r²SCAN": 0.483, "LDA": 0.48, "PBE0": 0.483, "ωB97M-V": 0.484, "Hartree–Fock": 0.486, "MP2": 0.484, "CCSD(T)": 0.484, "ZBL": 0.456, "Kr–C": 0.509, "Molière": 0.531}, "formulas'_errors_in_%_of_r²SCAN's_area": {"ZBL": -5.6, "Kr–C": 5.4, "Molière": 9.9}, "nuclear_stopping": {"N on Ar": {"energy_in_the_laboratory_eV": 1351, "eV_Å²": {"r²SCAN": 251.0, "ZBL": 237.0}}, "Ar on N": {"energy_in_the_laboratory_eV": 3852, "eV_Å²": {"r²SCAN": 716.0, "ZBL": 676.0}}}}, {"energy_eV": 3000, "area_Å²": {"r²SCAN": 0.189, "LDA": 0.188, "PBE0": 0.189, "ωB97M-V": 0.189, "Hartree–Fock": 0.19, "MP2": 0.189, "CCSD(T)": 0.189, "ZBL": 0.176, "Kr–C": 0.191, "Molière": 0.187}, "formulas'_errors_in_%_of_r²SCAN's_area": {"ZBL": -6.8, "Kr–C": 1.0, "Molière": -1.1}, "nuclear_stopping": {"N on Ar": {"energy_in_the_laboratory_eV": 4052, "eV_Å²": {"r²SCAN": 294.0, "ZBL": 274.0}}, "Ar on N": {"energy_in_the_laboratory_eV": 11556, "eV_Å²": {"r²SCAN": 840.0, "ZBL": 783.0}}}}]}, "electronic_states": {"about": "In r²SCAN. The screening is the energy as a share of the bare nuclei's repulsion. The spin is the excess of electrons with one spin over those with the other, or 2S. Where S² is well over S(S + 1), the determinant mixes several spin states, and its spin needn't be the true ground state's. Other methods' spins are given where their lowest configuration's differs. A dipole is positive if the second atom's end is. The next configuration's energy is over the lowest's, and is given only where one that was run lies within 1 eV. It has to differ in its numbers of σ, π, δ or φ electrons, or of doubly filled orbitals.", "values": [{"distance_Å": 0.1, "screening": 0.519, "electrons": "13 σ, 12 π", "spin": 1, "S²": 0.75, "highest_filled_level_eV": -3.14, "dipole_D": 2.9, "starts_tried": 9}, {"distance_Å": 0.125, "screening": 0.457, "electrons": "13 σ, 12 π", "spin": 1, "S²": 0.75, "highest_filled_level_eV": -3.27, "dipole_D": 2.53, "starts_tried": 8}, {"distance_Å": 0.15, "screening": 0.406, "electrons": "13 σ, 12 π", "spin": 1, "S²": 0.75, "highest_filled_level_eV": -3.46, "dipole_D": 2.13, "starts_tried": 6}, {"distance_Å": 0.2, "screening": 0.324, "electrons": "13 σ, 12 π", "spin": 1, "S²": 0.75, "highest_filled_level_eV": -3.76, "dipole_D": 1.57, "starts_tried": 6}, {"distance_Å": 0.25, "screening": 0.258, "electrons": "13 σ, 12 π", "spin": 1, "S²": 0.75, "highest_filled_level_eV": -3.87, "dipole_D": 1.29, "starts_tried": 6}, {"distance_Å": 0.3, "screening": 0.206, "electrons": "13 σ, 12 π", "spin": 1, "S²": 0.75, "highest_filled_level_eV": -3.86, "dipole_D": 1.1, "starts_tried": 6}, {"distance_Å": 0.35, "screening": 0.166, "electrons": "13 σ, 12 π", "spin": 1, "S²": 0.75, "highest_filled_level_eV": -3.8, "dipole_D": 0.85, "starts_tried": 6}, {"distance_Å": 0.4, "screening": 0.137, "electrons": "13 σ, 12 π", "spin": 1, "S²": 0.75, "highest_filled_level_eV": -3.75, "dipole_D": 0.34, "starts_tried": 6}, {"distance_Å": 0.45, "screening": 0.115, "electrons": "13 σ, 12 π", "spin": 1, "S²": 0.75, "highest_filled_level_eV": -3.84, "dipole_D": -0.67, "starts_tried": 6}, {"distance_Å": 0.5, "screening": 0.0984, "electrons": "13 σ, 12 π", "spin": 1, "S²": 0.75, "highest_filled_level_eV": -4.34, "dipole_D": -2.09, "starts_tried": 6}, {"distance_Å": 0.6, "screening": 0.0727, "electrons": "14 σ, 11 π", "spin": 1, "S²": 0.76, "highest_filled_level_eV": -4.88, "dipole_D": -1.11, "starts_tried": 6}, {"distance_Å": 0.7, "screening": 0.05, "electrons": "14 σ, 11 π", "spin": 1, "S²": 0.76, "highest_filled_level_eV": -3.86, "dipole_D": -1.01, "starts_tried": 6}, {"distance_Å": 0.8, "screening": 0.0331, "electrons": "14 σ, 11 π", "spin": 1, "S²": 0.75, "highest_filled_level_eV": -3.71, "dipole_D": -0.36, "starts_tried": 5}, {"distance_Å": 0.9, "screening": 0.0217, "electrons": "14 σ, 11 π", "spin": 1, "S²": 0.75, "highest_filled_level_eV": -3.86, "dipole_D": 0.53, "starts_tried": 5}, {"distance_Å": 1.0, "screening": 0.0143, "electrons": "14 σ, 11 π", "spin": 1, "S²": 0.75, "highest_filled_level_eV": -4.08, "dipole_D": 1.39, "starts_tried": 5}, {"distance_Å": 1.1, "screening": 0.00961, "electrons": "14 σ, 11 π", "spin": 1, "S²": 0.76, "highest_filled_level_eV": -4.29, "dipole_D": 2.11, "starts_tried": 5}, {"distance_Å": 1.2, "screening": 0.00673, "electrons": "14 σ, 11 π", "spin": 1, "S²": 0.76, "highest_filled_level_eV": -4.44, "dipole_D": 2.64, "starts_tried": 5}, {"distance_Å": 1.3, "screening": 0.00497, "electrons": "14 σ, 11 π", "spin": 1, "S²": 0.76, "highest_filled_level_eV": -4.54, "dipole_D": 2.96, "starts_tried": 5}, {"distance_Å": 1.4, "screening": 0.00392, "electrons": "14 σ, 11 π", "spin": 1, "S²": 0.76, "highest_filled_level_eV": -4.61, "dipole_D": 3.12, "starts_tried": 5}, {"distance_Å": 1.5, "screening": 0.00332, "electrons": "14 σ, 11 π", "spin": 1, "S²": 0.76, "highest_filled_level_eV": -4.67, "dipole_D": 3.14, "starts_tried": 7}, {"distance_Å": 1.6, "screening": 0.00299, "electrons": "14 σ, 11 π", "spin": 1, "S²": 0.76, "highest_filled_level_eV": -4.75, "dipole_D": 3.05, "starts_tried": 8}, {"distance_Å": 1.8, "screening": 0.00283, "electrons": "14 σ, 11 π", "spin": 1, "S²": 0.76, "highest_filled_level_eV": -4.96, "dipole_D": 2.71, "spin_in_other_methods": {"Hartree–Fock": 3, "MP2": 3}, "next_configuration_eV": 0.01, "starts_tried": 10}, {"distance_Å": 2.0, "screening": 0.00168, "electrons": "15 σ, 10 π", "spin": 3, "S²": 3.76, "highest_filled_level_eV": -6.08, "dipole_D": 0.95, "starts_tried": 7}, {"distance_Å": 2.2, "screening": 0.000937, "electrons": "15 σ, 10 π", "spin": 3, "S²": 3.76, "highest_filled_level_eV": -7.1, "dipole_D": 0.62, "starts_tried": 7}, {"distance_Å": 2.4, "screening": 0.000496, "electrons": "15 σ, 10 π", "spin": 3, "S²": 3.76, "highest_filled_level_eV": -7.8, "dipole_D": 0.38, "starts_tried": 7}, {"distance_Å": 2.6, "screening": 0.000246, "electrons": "15 σ, 10 π", "spin": 3, "S²": 3.75, "highest_filled_level_eV": -8.25, "dipole_D": 0.22, "starts_tried": 7}, {"distance_Å": 2.8, "screening": 0.000112, "electrons": "15 σ, 10 π", "spin": 3, "S²": 3.75, "highest_filled_level_eV": -8.53, "dipole_D": 0.12, "starts_tried": 7}, {"distance_Å": 3.0, "screening": 4.31e-05, "electrons": "15 σ, 10 π", "spin": 3, "S²": 3.75, "highest_filled_level_eV": -8.7, "dipole_D": 0.07, "starts_tried": 7}]}, "convergence_with_the_basis": [{"distance_Å": 0.2, "r²SCAN_eV": {"double_zeta": 2950.6, "triple_zeta": 2938.8, "quadruple_zeta": 2938.3}, "triple_over_quadruple_in_%": 0.0}, {"distance_Å": 0.5, "r²SCAN_eV": {"double_zeta": 362.5, "triple_zeta": 357.1, "quadruple_zeta": 356.9}, "triple_over_quadruple_in_%": 0.1}, {"distance_Å": 1.0, "r²SCAN_eV": {"double_zeta": 27.05, "triple_zeta": 25.9, "quadruple_zeta": 25.84}, "triple_over_quadruple_in_%": 0.2}, {"distance_Å": 1.8, "r²SCAN_eV": {"double_zeta": 2.911, "triple_zeta": 2.854, "quadruple_zeta": 2.842}, "triple_over_quadruple_in_%": 0.4}], "against_VASP": {"about": "How close VASP's PAW files can come. These are other runs than those above: r²SCAN without spin and with Fermi smearing of 0.3 eV, for the pair and its atoms, so that both codes treat spin and occupations alike. The values are free energies. VASP had its PBE-made files, a cubic box of 11 Å and the stated cutoff. Its error is against PySCF with all electrons, and includes those of its frozen cores, its overlapping spheres, its cutoff and its box, and that of PySCF's basis. The box's reached 3.5% in tests with Cs, at 3 eV. VASP's error is given as a percentage only where the all-electron repulsion is over 3 eV. A null is a run that didn't converge or finish, as VASP's may not where its spheres overlap far.", "values": [{"distance_Å": 0.6, "all_electrons_eV": 216.7, "VASP_eV": {"N and Ar at 400 eV": 205.5, "N_h_GW and Ar_GW at 900 eV": 209.6}, "error_in_%": {"N and Ar at 400 eV": -5.2, "N_h_GW and Ar_GW at 900 eV": -3.3}}, {"distance_Å": 0.7, "all_electrons_eV": 126.5, "VASP_eV": {"N and Ar at 400 eV": 122.8, "N_h_GW and Ar_GW at 900 eV": 123.5}, "error_in_%": {"N and Ar at 400 eV": -2.9, "N_h_GW and Ar_GW at 900 eV": -2.4}}, {"distance_Å": 0.8, "all_electrons_eV": 71.89, "VASP_eV": {"N and Ar at 400 eV": 72.07, "N_h_GW and Ar_GW at 900 eV": 71.17}, "error_in_%": {"N and Ar at 400 eV": 0.2, "N_h_GW and Ar_GW at 900 eV": -1.0}}, {"distance_Å": 0.9, "all_electrons_eV": 40.5, "VASP_eV": {"N and Ar at 400 eV": 41.63, "N_h_GW and Ar_GW at 900 eV": 40.58}, "error_in_%": {"N and Ar at 400 eV": 2.8, "N_h_GW and Ar_GW at 900 eV": 0.2}}, {"distance_Å": 1.0, "all_electrons_eV": 22.72, "VASP_eV": {"N and Ar at 400 eV": 23.65, "N_h_GW and Ar_GW at 900 eV": 22.87}, "error_in_%": {"N and Ar at 400 eV": 4.1, "N_h_GW and Ar_GW at 900 eV": 0.7}}, {"distance_Å": 1.1, "all_electrons_eV": 12.69, "VASP_eV": {"N and Ar at 400 eV": 13.23, "N_h_GW and Ar_GW at 900 eV": 12.79}, "error_in_%": {"N and Ar at 400 eV": 4.2, "N_h_GW and Ar_GW at 900 eV": 0.7}}, {"distance_Å": 1.2, "all_electrons_eV": 7.059, "VASP_eV": {"N and Ar at 400 eV": 7.335, "N_h_GW and Ar_GW at 900 eV": 7.116}, "error_in_%": {"N and Ar at 400 eV": 3.9, "N_h_GW and Ar_GW at 900 eV": 0.8}}, {"distance_Å": 1.3, "all_electrons_eV": 3.894, "VASP_eV": {"N and Ar at 400 eV": 4.042, "N_h_GW and Ar_GW at 900 eV": 3.925}, "error_in_%": {"N and Ar at 400 eV": 3.8, "N_h_GW and Ar_GW at 900 eV": 0.8}}, {"distance_Å": 1.4, "all_electrons_eV": 2.111, "VASP_eV": {"N and Ar at 400 eV": 2.193, "N_h_GW and Ar_GW at 900 eV": 2.125}}, {"distance_Å": 1.5, "all_electrons_eV": 1.101, "VASP_eV": {"N and Ar at 400 eV": 1.147, "N_h_GW and Ar_GW at 900 eV": 1.104}}, {"distance_Å": 1.6, "all_electrons_eV": 0.529, "VASP_eV": {"N and Ar at 400 eV": 0.555, "N_h_GW and Ar_GW at 900 eV": 0.528}}, {"distance_Å": 1.8, "all_electrons_eV": 0.06, "VASP_eV": {"N and Ar at 400 eV": 0.07, "N_h_GW and Ar_GW at 900 eV": 0.055}}]}, "run_times": ["a free atom's levels in PySCF, in r²SCAN and then Hartree–Fock, to choose its frozen core, 2 runs (1 atoms): 2 to 3 s each on 16 vCPUs (AMD EPYC).", "all-electron runs of a free atom in PySCF: a search of its configurations in r²SCAN, and then LDA, PBE0, ωB97M-V, Hartree–Fock, MP2 and CCSD(T), 2 runs (1 atoms): 9 to 14 s each on 16 vCPUs (AMD EPYC).", "all-electron runs of the pair at each distance in PySCF: a search of its configurations in r²SCAN, and then LDA, PBE0, ωB97M-V, Hartree–Fock, MP2 and CCSD(T) (2 atoms): 412 s on 16 vCPUs (AMD EPYC).", "a search of the pair's configurations, in all-electron Hartree–Fock in PySCF (2 atoms): 34 s on 16 vCPUs (AMD EPYC).", "all-electron r²SCAN single points without spin in PySCF, of the pair and its atoms (2 atoms): 28 s on 16 vCPUs (AMD EPYC)."]}